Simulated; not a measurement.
{"formula": "U3Pt3Sb4", "space_group": "I-43d", "property": "Bader charges", "method": {"name": "r²SCAN, with Bader's analysis of the density", "program": "our DFT code", "known_error": "In our tests on over 100 crystals, our DFT code's and VASP's mean charges of an element differed by 0.01 e in the median, and by about 0.3 e at most, in perchlorates, where our DFT code's match a calculation with all the electrons."}, "notes": ["A Bader charge is not an oxidation state: in a salt it's usually smaller, and in an alloy it also counts how the atoms share the space.", "Our own script averages the atoms' charges, and gives any maximum of the density on a bond between two like atoms of a non-metal or metalloid to those atoms.", "The values leave out spin–orbit coupling.", "The remaining notes are on the crystal's structure and ground state.", "A partly filled 5f shell has several states in r²SCAN, and a calculation can end in one that is up to 0.1 eV per atom above the lowest, with another gap and another ranking of the magnetic orders.", "The ground state's moments on uranium are the spins alone, without the orbital moments that spin–orbit coupling brings. The real moments on uranium, and their order, may be quite different, or they may vanish.", "r²SCAN can choose the wrong magnetic order, or give one to a crystal that really has none."], "caution": "The crystal's structure or ground state is in some doubt; see the notes after the results.", "structure": {"cell": {"a": 9.782}, "sites": [["U", "12a", 0.375, 0, 0.25], ["Pt", "12b", 0.875, 0, 0.25], ["Sb", "16c", 0.0866, 0.0866, 0.0866]], "relaxed_in": "r²SCAN", "starting_structure": "a calculated one from the Materials Project"}, "values": {"mean_charges_e": {"U": 1.69, "Pt": -1.35, "Sb": -0.25}, "mean_basin_volumes_Å3": {"U": 21.1, "Pt": 23.0, "Sb": 25.4}}, "ground_state": {"method": "r²SCAN", "program": "our DFT code", "energy_above_hull_meV_per_atom": 0, "magnetic_order": "antiferromagnetic"}, "notes_on_the_results": {"notes": ["The remaining notes are on the crystal's structure and ground state.", "In its magnetic order, a distortion shifts atoms by up to 0.02 Å, which is averaged out in the structure that is given.", "The ground state's band edges weren't searched for again with spin–orbit coupling, so its gap with that may be too wide.", "Without spin–orbit coupling, a narrow gap in r²SCAN of a compound of Sb, Te, Hg or Tl can be too wide as well as too narrow."]}, "run_times": {"this_property": ["Our DFT code, r²SCAN single point with Bader charges (20 atoms, 128 k-points, spin-polarised): 13 min on 16 vCPUs (AMD EPYC)."]}}